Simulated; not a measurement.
{"formula": "ZnSe", "space_group": "R3m", "property": "surface energy and band edges", "of": {"face": "(1 1 -2 3)", "terminations": ["Se, with Zn at 0.08 Å beneath it as cut", "Zn, with Se at 0.08 Å beneath it as cut"]}, "method": {"name": "r²SCAN on a slab", "program": "dft"}, "notes": ["The cut breaks 9.5 Zn–Se (2.45 Å) bonds per nm², for the two new faces together.", "The slab's two sides differ, so its energy and stress are their means, and any pair of numbers is in the order of the terminations.", "The slab is bare and stoichiometric. A learned potential (PET-OMat) chose its cut.", "The remaining notes are on the crystal's structure and ground state.", "The gap in r²SCAN is typically 20 to 30% too narrow, by our tests."], "caution": "Some of these results are doubtful; see the notes after them.", "values": {"mean_surface_energy_J_per_m2": null, "ionisation_energy_eV": null, "electron_affinity_eV": null}, "structure": {"cell": {"a": 4.004, "c": 58.965}, "sites": [["Zn", "3a", 0, 0, 0], ["Zn", "3a", 0, 0, 0.1112], ["Zn", "3a", 0, 0, 0.2224], ["Zn", "3a", 0, 0, 0.3889], ["Zn", "3a", 0, 0, 0.6112], ["Zn", "3a", 0, 0, 0.8334], ["Se", "3a", 0, 0, 0.0416], ["Se", "3a", 0, 0, 0.1528], ["Se", "3a", 0, 0, 0.264], ["Se", "3a", 0, 0, 0.4306], ["Se", "3a", 0, 0, 0.6528], ["Se", "3a", 0, 0, 0.8751]], "relaxed_in": "r²SCAN", "starting_structure": "a calculated one from the Alexandria database", "slab": {"atoms": 108, "thickness_A": 17.9, "surface_cell": {"a": 6.94, "b": 19.79, "gamma": 93.3}}}, "ground_state": {"method": "r²SCAN", "program": "dft", "energy_above_hull_meV_per_atom": 0, "magnetic_order": "none"}, "notes_on_the_results": {"notes": ["As cut, the slab has an electric field inside, from a polar cut or from charge that passes between its sides, and it wasn't relaxed. Another termination of this face needn't have one. Such a field tilts a slab's levels, and makes its energy depend on its thickness. So its figures are unreliable, and none is given as a value."], "on_the_method": {"known_error": "None applies, since it gives no value."}}, "run_times": {"this_property": ["The learned potential PET-OMat, first guess at the structure, which DFT may not use (12 atoms): 9 s on 4 vCPUs (AMD EPYC).", "The learned potential PET-OMat, screening and relaxations of candidate slabs, 5 runs (at most 128 atoms): from 52 s (1 face) to 6.6 min (16 faces) on 16 vCPUs, summing to 12 min.", "r²SCAN relaxation in a fixed cell, 2 runs (3 k-points, cell with vacuum, 4 steps): 60 s (72 atoms) and 90 s (108 atoms) on 16 vCPUs (AMD EPYC).", "r²SCAN single point, 23 runs: from 16 s (24 atoms, 42 k-points) to 16 min (108 atoms, 24 k-points, cell with vacuum) on 16 vCPUs (AMD EPYC), summing to 1.8 h.", "r²SCAN single point, 5 runs (12 atoms): from 16 s (39 k-points) to 30 s (78 k-points) on 4 vCPUs (AMD EPYC), summing to 2.0 min.", "r²SCAN single point with band energies (108 atoms, 6 k-points, bands at 11 k-points, cell with vacuum): 4.0 min on 16 vCPUs (AMD EPYC).", "r²SCAN single point with band energies, 2 runs (12 atoms, bands at 1 k-point): 9 s (25 k-points) and 10 s (49 k-points) on 4 vCPUs (AMD EPYC).", "HSE06 single point, 2 runs: 25 s (12 atoms, 49 k-points) and 2.8 min (72 atoms, 2 k-points, cell with vacuum) on 16 vCPUs (AMD EPYC).", "Together these used 34 vCPU-hours.", "These runs were for 8 cuts of its faces together."]}}